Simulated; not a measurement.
{"formula": "AgScHfS4", "space_group": "Imma", "property": "orbital make-up of the electronic states", "method": {"name": "r²SCAN, with Löwdin's projections of the states", "program": "our DFT code", "known_error": "In our tests on 61 crystals, our DFT code and VASP agreed within 0.05 eV on a centre and 1 point on a share nine times in ten, but another choice of orbitals often changes a share by 10 to 60% of itself, and typically moves a centre by 0.1 eV, or by 0.3 for an early metal's d and 0.7 for a metal's p."}, "notes": ["Our DFT code projects the states on free atoms' orbitals, made orthogonal by Löwdin's method, and our own script averages over energy, so counts and shares are approximate.", "A shell's centre is the mean energy of the middle 80% of its filled states, over all its element's atoms, and its marks are the means around their 10% and 90% points. Its count includes its share of the bonds, so a formally empty shell has one too.", "The shares of the highest filled and the lowest empty state are means over any states that are degenerate with them. Those within 0.3 eV can differ, since a flatter band nearby can outweigh that state.", "The rest of the states lies in shells that aren't named, such as most elements' outer s, or in no orbital, as between the atoms. Most metals' empty p shells aren't projected on, so their neighbours' counts and shares take in part of that weight.", "The d shell of Sc is wide enough to take in part of the neighbours' states, so its weight in the filled states can be too high.", "These states are calculated without spin–orbit coupling, which would split Hf 5d.", "The remaining notes are on the crystal's structure and ground state.", "r²SCAN puts Cu's and Ag's filled d levels too high, so such a compound's gap is typically 0.6 to 1.1 eV too narrow, and can close."], "structure": {"cell": {"a": 7.532, "b": 7.59, "c": 10.718}, "sites": [["Ag", "4e", 0, 0.25, 0.6216], ["Sc", "4a", 0, 0, 0], ["Hf", "4c", 0.25, 0.25, 0.25], ["S", "8h", 0, 0.021, 0.2432], ["S", "8i", 0.2313, 0.25, 0.0139]], "relaxed_in": "r²SCAN", "starting_structure": "a calculated one from the Alexandria database"}, "values": {"filled_shells": {"Ag 4d": {"electrons_per_atom": 9.8, "centre_eV": -3.13, "lower_mark_eV": -4.5, "upper_mark_eV": -1.2}, "Sc 3d": {"electrons_per_atom": 1.6, "centre_eV": null, "lower_mark_eV": null, "upper_mark_eV": -1.2}, "Hf 5d": {"electrons_per_atom": 2.5, "centre_eV": null, "lower_mark_eV": null, "upper_mark_eV": -1.6}, "S 3p": {"electrons_per_atom": 4.8, "centre_eV": -2.92, "lower_mark_eV": -4.7, "upper_mark_eV": -1.1}}, "shares_within_0.3_eV_of_the_valence_band_top_percent": {"S 3p": 75, "Ag 4d": 20, "Hf 5d": 2, "Sc 3d": 1, "the rest": 3}, "shares_within_0.3_eV_of_the_conduction_band_bottom_percent": {"Hf 5d": 52, "Sc 3d": 27, "S 3p": 8, "Ag 4d": 1, "the rest": 12}, "shares_of_the_highest_filled_state_percent": {"S 3p": 78, "Ag 4d": 20, "the rest": 2}, "shares_of_the_lowest_empty_state_percent": {"Hf 5d": 55, "Sc 3d": 18, "S 3p": 5, "Ag 4d": 1, "the rest": 22}}, "ground_state": {"method": "r²SCAN", "program": "our DFT code", "energy_above_hull_meV_per_atom": 0, "magnetic_order": "none"}, "notes_on_the_results": {"notes": ["Part of Sc 3d lies far down, among the s bands, which pull its lower mark down to −9.6 eV, and can pull its centre too, which comes out at −3.10 eV, so neither is given as a value.", "Part of Hf 5d lies far down, among the s bands, which pull its lower mark down to −11.9 eV, and can pull its centre too, which comes out at −4.20 eV, so neither is given as a value.", "Energies are from the valence-band top, and states are counted down to −12 eV, or −17 for Sc 3d, Hf 5d and S 3p. A shell may have gaps between its marks, so its centre is a mean and needn't be a level. Weight in a distant band can pull a mark far out, and the centre too."]}, "run_times": {"this_property": ["Our DFT code, r²SCAN single point with density of states (14 atoms, 6×6×6 k-mesh, 11×11×11 k-mesh for the density of states): 41 s on 16 vCPUs (AMD EPYC)."]}}